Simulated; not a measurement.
{"material": "amorphous Si₅₄Y₃₄Al₁₂ oxynitride with 27% N", "family": "silicate, aluminate and oxynitride glasses", "design": {"Al": 12, "Mg": 0, "Sr": 0, "La": 0, "Y": 34, "Sc": 0, "Ta": 0, "Ti": 0, "nitrogen": 27}, "nominal_atomic_percent": {"Si": 21.1, "Y": 13.28, "Al": 4.69, "O": 44.48, "N": 16.45}, "method": "A learned potential (a NEP fitted to r²SCAN) cooled 16 melts of about 400 atoms from 3889 K at 7 K/ps in LAMMPS. Anions were kept from pairing in the melts, and any percentage of N in the name is of the anions. The densities and neighbours are the potential's, at 300 K, over the 16 that stayed amorphous. The mean coordination counts the anions around a cation, which lie within 2.4 Å of Al, 2.1 Å of Si and 3 Å of Y, or 0.1 Å more for nitrogen. The neighbours are counted in the same way. The rest are means over small cells, which the potential quenched faster. r²SCAN in the DFT code relaxed the atoms without spin, in a cell whose volume the potential had set, and HSE06 was run on the result. A gap lies between a cell's highest filled and lowest empty levels at Γ, so tail and defect states count. The formation energy is from the elements' crystals and O₂ and N₂ molecules, with no correction. The quench is many orders of magnitude faster than any real melt's, and the glass has no hydrogen or pores, so a deposited film may be denser or lighter. This composition may crystallise, unmix or lose nitrogen when it is really melted.", "check_against_measurements": {"summary": "This method's density was compared with 56 measurements on bulk silicate, aluminate and oxynitride glasses, of which 23 were new after the potential's last refit. It was 4% low on average and 11% low at worst, in the only glass with Ta, and a change between two glasses was off by 3.7% (root mean square). Only one glass had Ti, and every one with nitrogen also had Mg, Sr, Sc, Y or La. The number density is the same quantity over the known mean mass, so it has the same errors. No deposited film was compared, and nor was any gap, formation energy or coordination number.", "properties": {"density": {"bar": "met", "least_change_taken_as_resolved": "8%"}, "number density": {"bar": "met", "least_change_taken_as_resolved": "8%"}}}, "density_g_per_cm3": {"mean": 3.655, "standard_error": 0.011}, "atoms_per_nm3": {"mean": 77.461, "standard_error": 0.246}, "mean_coordination": {"mean": 4.922, "standard_error": 0.013}, "formation_energy_ev_per_atom": {"mean": -2.702, "standard_error": 0.012}, "r2scan_gap_ev": {"mean": 3.669, "standard_error": 0.108}, "hse06_gap_ev": {"mean": 4.56, "standard_error": 0.119}, "each_glass_density_g_per_cm3": [3.62, 3.555, 3.674, 3.715, 3.634, 3.649, 3.651, 3.641, 3.705, 3.578, 3.663, 3.714, 3.687, 3.64, 3.704, 3.647], "neighbours": {"Al": {"O": {"number": 3.047, "distance_angstrom": 1.805}, "N": {"number": 1.147, "distance_angstrom": 1.888}}, "Si": {"O": {"number": 2.376, "distance_angstrom": 1.652}, "N": {"number": 1.629, "distance_angstrom": 1.721}}, "Y": {"O": {"number": 5.256, "distance_angstrom": 2.384}, "N": {"number": 1.384, "distance_angstrom": 2.515}}}, "small_cells": {"asked": 6, "relaxed": 6, "with_hse06": 6, "whose_relaxation_ended_early": 0, "with_crystalline_order": 0}, "run_times": ["a learned potential's quench at 7 K/ps in LAMMPS, 4 melts to a run, 4 runs (399 to 402 atoms): 4,253 to 4,578 s each on 4 vCPUs (AMD EPYC).", "a learned potential's quench of 6 small cells in LAMMPS (82 atoms): 251 s on 4 vCPUs (AMD EPYC).", "r²SCAN relaxation, 6 runs (77 to 82 atoms): 25 to 93 s each on 16 vCPUs (Intel Xeon).", "r²SCAN single point, 6 runs (77 to 82 atoms): 4 to 17 s each on 16 vCPUs (AMD EPYC, Intel Xeon).", "HSE06 single point, 6 runs (77 to 82 atoms): 14 to 51 s each on 16 vCPUs (AMD EPYC, Intel Xeon)."]}